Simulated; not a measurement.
{"formula": "Sc2PtSi3", "space_group": "Fmmm", "property": "plasma frequency and Fermi velocity", "method": {"name": "r²SCAN", "program": "The DFT code and BoltzTraP2 26.3.1", "known_error": "In our tests on 28 metals, its plasma frequencies missed the measured ones by 13% in the median and were mostly too high, most of all in the magnets Fe and FeSn, at 1.7 and 2.6 times the measured."}, "notes": ["BoltzTraP2 interpolated the bands from 450 irreducible k-points. The sums over the Fermi surface are at 300 K, without spin–orbit coupling. The plasma frequency is Drude's, unscreened. All electrons are taken to have one mean free path λ, which isn't calculated. Correlations that make electrons heavier are left out."], "structure": {"cell": {"a": 7.606, "b": 7.941, "c": 13.798}, "sites": [["Sc", "8f", 0.25, 0.25, 0.25], ["Sc", "8g", 0.2455, 0, 0], ["Pt", "8i", 0, 0, 0.3321], ["Si", "8i", 0, 0, 0.1648], ["Si", "16m", 0, 0.2498, 0.0827]], "relaxed_in": "r²SCAN", "starting_structure": "a calculated one from the Alexandria database"}, "values": {"plasma_frequency_eV": 3.27, "rms_fermi_velocity_1e5_m_per_s": 3.87, "resistivity_times_mean_free_path_1e-16_ohm_m2": 18.8, "lowest_plasma_frequency_eV": 2.65, "highest_plasma_frequency_eV": 3.58, "resistivity_times_mean_free_path_along_best_axis_1e-16_ohm_m2": 16.2, "resistivity_times_mean_free_path_along_worst_axis_1e-16_ohm_m2": 25.6}, "ground_state": {"method": "r²SCAN", "program": "dft", "energy_above_hull_meV_per_atom": 21, "magnetic_order": "none"}, "notes_on_the_results": {"notes": ["The plasma frequency is 3.58 eV along a, 3.50 along b and 2.65 along c, with a root mean square of 3.27. On their own k-mesh, these sums have 0.48 states per eV and atom at the Fermi level.", "The resistivity times λ is 16.2 × 10⁻¹⁶ Ω m² along b, 17.1 along a and 25.6 along c, with a harmonic mean of 18.8."]}, "run_times": {"this_property": ["r²SCAN single point with band energies, 5 runs (12 atoms, 200 k-points): from 8 s (bands at 71 k-points) to 15 s (bands at 450 k-points) on 16 vCPUs (AMD EPYC), summing to 58 s.", "BoltzTraP2, band interpolation and Boltzmann transport, 3 runs (12 atoms): from 2 s (4 bands, 71 irreducible k-points) to 3 s (5 bands, 450 irreducible k-points) on 4 vCPUs (Intel Xeon), summing to 7 s.", "Together these used 16 vCPU-minutes."]}}